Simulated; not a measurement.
{"formula": "WMo5Rh6", "space_group": "Cmmm", "property": "Bader charges", "method": {"name": "r²SCAN, with Bader's analysis of the density", "program": "our DFT code", "known_error": "In our tests on over 100 crystals, our DFT code's and VASP's mean charges of an element differed by 0.01 e in the median, and by about 0.3 e at most, in perchlorates, where our DFT code's match a calculation with all the electrons."}, "notes": ["A Bader charge is not an oxidation state: in a salt it's usually smaller, and in an alloy it also counts how the atoms share the space.", "Our own script averages the atoms' charges, and gives any maximum of the density on a bond between two like atoms of a non-metal or metalloid to those atoms.", "Electrons between the atoms, as in an electride, count as an atom's unless the density has a maximum there.", "The values leave out spin–orbit coupling."], "values": {"mean_charges_e": {"W": 0.71, "Mo": 0.68, "Rh": -0.68}, "mean_basin_volumes_Å3": {"W": 14.1, "Mo": 13.4, "Rh": 15.5}}, "structure": {"cell": {"a": 3.859, "b": 11.579, "c": 7.794}, "sites": [["W", "2a", 0, 0, 0], ["Mo", "2d", 0, 0, 0.5], ["Mo", "4i", 0, 0.3327, 0], ["Mo", "4j", 0, 0.3335, 0.5], ["Rh", "4l", 0, 0.5, 0.2489], ["Rh", "8n", 0, 0.1665, 0.2496]], "relaxed_in": "r²SCAN", "starting_structure": "a calculated one from the Alexandria database"}, "ground_state": {"method": "r²SCAN", "program": "our DFT code", "energy_above_hull_meV_per_atom": 16, "magnetic_order": "none"}, "run_times": {"this_property": ["Our DFT code, r²SCAN single point with Bader charges (12 atoms, 540 k-points): 13 s on 16 vCPUs (AMD EPYC)."]}}